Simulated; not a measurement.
{"formula": "Rb2MgZn2S4", "space_group": "C2/m", "property": "effective masses", "method": {"name": "r²SCAN without spin–orbit coupling or phonons, as the bare bands' conductivity masses, averaged over each edge's carriers at 300 K", "program": "The DFT code and BoltzTraP2 26.3.1", "known_error": "In our tests against HSE06 with spin–orbit coupling, r²SCAN's mean masses were 8% off for the electrons of 12 semiconductors and 13% off for the holes of nine, which were mostly too light."}, "notes": ["A carrier's mass is the harmonic mean over directions.", "The distance to the next band is the least at one k-point, among the states within 0.1 eV of the edge.", "Coordinates of k are in the reciprocal axes of the conventional cell.", "The remaining notes are on the crystal's structure and ground state.", "The gap in r²SCAN is typically 20 to 30% too narrow, by our tests."], "values": {"electron_mass_mₑ": 0.29, "electron_masses_by_direction_mₑ": {"along b": 0.27, "at 2° from the normal to the bc plane": 0.28, "at 2° from c": 0.32}, "electron_density_of_states_mass_mₑ": 0.28, "effective_density_of_conduction_states_at_300_K_per_cm3": 3.8e+18, "conduction_bottom_at": "Γ", "distance_to_the_next_conduction_band_eV": 0.63, "hole_mass_mₑ": 1.7, "hole_masses_by_direction_mₑ": {"at 9° from c": 0.7, "at 9° from the normal to the bc plane": 4.5, "along b": 6.3}, "hole_density_of_states_mass_mₑ": 6.6, "effective_density_of_valence_states_at_300_K_per_cm3": 4.2e+20, "valence_top_at": "near k = (0, 0.17, 0)", "distance_to_the_next_valence_band_eV": 0.0}, "structure": {"cell": {"a": 15.147, "b": 3.85, "c": 7.619, "beta": 107.78}, "sites": [["Rb", "4i", 0.1249, 0, 0.5381], ["Mg", "2a", 0, 0, 0], ["Zn", "4i", 0.3293, 0, 0.0184], ["S", "4i", 0.2071, 0, 0.17], ["S", "4i", 0.4774, 0, 0.2112]], "relaxed_in": "r²SCAN", "starting_structure": "a calculated one from the Alexandria database"}, "ground_state": {"method": "r²SCAN", "program": "dft", "energy_above_hull_meV_per_atom": 17, "magnetic_order": "none"}, "notes_on_the_results": {"notes": ["The valence band comes within 0.02 eV of its top at Γ too."]}, "run_times": {"this_property": ["r²SCAN single point with band energies (9 atoms, 48 k-points, bands at 86 k-points): 15 s on 4 vCPUs (Intel Xeon).", "r²SCAN single point with band energies, 4 runs (9 atoms, 48 k-points): from 5 s to 14 s (both of those: bands at 320 k-points) on 16 vCPUs, summing to 39 s.", "BoltzTraP2, band interpolation and Boltzmann transport (9 atoms, 5 bands, 604 irreducible k-points): 5 s on 4 vCPUs (AMD EPYC).", "Together these used 12 vCPU-minutes."]}}